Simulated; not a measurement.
{"formula": "ZnMn2Cl6", "space_group": "C2/c", "property": "effective masses", "method": {"name": "r²SCAN+U+rVV10 without spin–orbit coupling or phonons, as the bare bands' conductivity masses, averaged over each edge's carriers at 300 K", "program": "The DFT code and BoltzTraP2 26.3.1"}, "notes": ["A carrier's mass is the harmonic mean over directions.", "The distance to the next band is the least at one k-point, among the states within 0.1 eV of the edge.", "The moments are held in their order, which a real crystal may have lost at 300 K. Another order, even of nearly the same energy, can halve or double a heavy mass.", "These masses can depend strongly on the U, and with the same U two codes differed by a quarter in one of our tests. Real carriers in such a crystal may hop as small polarons, which are left out.", "The remaining notes are on the crystal's structure and ground state.", "In our tests on five chlorides and bromides, the gap in r²SCAN with a U was up to 1.5 eV too narrow.", "r²SCAN+U+rVV10 can choose the wrong magnetic order, or give one to a crystal that really has none."], "caution": "Some of these results are doubtful; see the notes after them.", "structure": {"cell": {"a": 11.613, "b": 15.383, "c": 5.22, "beta": 118.17}, "sites": [["Zn", "4e", 0, 0.1679, 0.25], ["Mn", "8f", 0.1418, 0.4022, 0.159], ["Cl", "8f", 0.1274, 0.0788, 0.6261], ["Cl", "8f", 0.1285, 0.2467, 0.1199], ["Cl", "8f", 0.114, 0.422, 0.621]], "relaxed_in": "r²SCAN+U+rVV10 (U = 1.7 eV on Mn)", "starting_structure": "a calculated one from the Alexandria database"}, "values": {"electron_mass_mₑ": 4.3, "electron_masses_by_direction_mₑ": {"at 20° from the normal to the ab plane": 3.0, "at 2° from [10−1]": 3.8, "along b": 9.9}, "electron_density_of_states_mass_mₑ": 2.3, "effective_density_of_conduction_states_at_300_K_per_cm3": 8.7e+19, "distance_to_the_next_conduction_band_of_its_spin_eV": 0.07, "hole_mass_mₑ": 4.4, "hole_masses_by_direction_mₑ": {"at 5° from the normal to the bc plane": 2.8, "along b": 3.8, "at 5° from c": 17}, "hole_density_of_states_mass_mₑ": 5.3, "effective_density_of_valence_states_at_300_K_per_cm3": 3.1e+20, "distance_to_the_next_valence_band_of_its_spin_eV": 0.0}, "ground_state": {"method": "r²SCAN+U+rVV10", "program": "dft", "energy_above_hull_meV_per_atom": 48, "magnetic_order": "antiferromagnetic"}, "notes_on_the_results": {"notes": ["The magnetic cell is twice as large as the crystal's primitive cell. That folds the bands, so the next band can be the same one, brought from another wavevector.", "The remaining notes are on the crystal's structure and ground state.", "The crystal's relaxation moved far from the starting structure."], "on_the_method": {"known_error": "We have no test on magnets or on bands as narrow as its electrons' and holes', whose masses depend strongly on the functional and the U, and whose real carriers often hop as small polarons."}}, "run_times": {"this_property": ["r²SCAN+U+rVV10 single point with band energies, 8 runs (36 atoms, 48 k-points, spin-polarised): from 80 s (bands at 30 k-points) to 12 min (bands at 160 k-points) on 16 vCPUs (Intel Xeon), summing to 60 min.", "BoltzTraP2, band interpolation and Boltzmann transport (36 atoms, 30 bands, 461 irreducible k-points): 6 s on 4 vCPUs (AMD EPYC).", "Together these used 16 vCPU-hours."]}}